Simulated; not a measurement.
{"formula": "NiPt5", "space_group": "P4/mmm", "property": "orbital make-up of the electronic states", "method": {"name": "r²SCAN, with Löwdin's projections of the states", "program": "our DFT code", "known_error": "In our tests on 61 crystals, our DFT code and VASP agreed within 0.05 eV on a centre and 1 point on a share nine times in ten, but another choice of orbitals often changes a share by 10 to 60% of itself, and typically moves a centre by 0.1 eV, or by 0.3 for an early metal's d and 0.7 for a metal's p."}, "notes": ["Our DFT code projects the states on free atoms' orbitals, made orthogonal by Löwdin's method, and our own script averages over energy, so counts and shares are approximate.", "A shell's centre is the mean energy of the middle 80% of its filled states, over all its element's atoms, and its marks are the means around their 10% and 90% points. Its count includes its share of the bonds, so a formally empty shell has one too.", "Energies are from the Fermi level, and states are counted down to −12 eV. A shell may have gaps between its marks, so its centre is a mean and needn't be a level. Weight in a distant band can pull a mark far out, and the centre too.", "Densities of states are of both spins, and are converged to about 5%, except beside narrow peaks and in dips. Those at the Fermi level are averaged over about 0.1 eV, so beside a steep edge they take in its tail.", "The rest of the states lies in shells that aren't named, such as most elements' outer s, or in no orbital, as between the atoms. Most metals' empty p shells aren't projected on, so their neighbours' counts and shares take in part of that weight.", "These states are calculated without spin–orbit coupling, which would split Pt 5d.", "The remaining notes are on the crystal's structure and ground state.", "r²SCAN can give a metal moments that are too large, or that the real one lacks, and can choose the wrong order."], "caution": "The crystal's structure or ground state is in some doubt; see the notes after the results.", "values": {"filled_shells": {"Ni 3d": {"electrons_per_atom": 8.7, "centre_eV": -2.27, "lower_mark_eV": -4.6, "upper_mark_eV": -0.6}, "Pt 5d": {"electrons_per_atom": 8.9, "centre_eV": -3.43, "lower_mark_eV": -6.1, "upper_mark_eV": -0.7}}, "states_at_the_fermi_level_per_eV_per_atom": 1.05, "mean_states_per_eV_per_atom_in_ranges_from_the_fermi_level": {"−1.5 to 0 eV": 1.41, "−0.3 to 0 eV": 1.32, "0 to 0.3 eV": 0.93, "0 to 1.5 eV": 0.59}, "shares_at_the_fermi_level_percent": {"Pt 5d": 81, "Ni 3d": 13, "the rest": 6}, "states_at_the_fermi_level_per_eV_per_atom_of_its_element": {"Ni 3d": 0.81, "Pt 5d": 1.01}}, "structure": {"cell": {"a": 2.756, "c": 11.534}, "sites": [["Ni", "1a", 0, 0, 0], ["Pt", "1d", 0.5, 0.5, 0.5], ["Pt", "2g", 0, 0, 0.326], ["Pt", "2h", 0.5, 0.5, 0.149]], "relaxed_in": "r²SCAN", "starting_structure": "a calculated one from the Alexandria database"}, "ground_state": {"method": "r²SCAN", "program": "our DFT code", "energy_above_hull_meV_per_atom": 11, "magnetic_order": "ferromagnetic"}, "notes_on_the_results": {"notes": ["Within 1.5 eV of the Fermi level the density of states, per eV and atom and averaged over about 0.1 eV, is highest (1.56) at −1.25 eV. Within 1.5 eV of the Fermi level it is lowest (0.26) at the upper end of that range.", "The remaining notes are on the crystal's structure and ground state.", "Another structure of this formula, one from Alexandria in space group Cmmm, lies 11 meV per atom below the crystal."]}, "run_times": {"this_property": ["Our DFT code, r²SCAN single point with density of states, 2 runs (6 atoms, 3,456-point k-mesh for the density of states, spin-polarised): 35 s (507 k-points) and 36 s (1,805 k-points) on 16 vCPUs (AMD EPYC)."]}}